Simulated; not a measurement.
{"formula": "CaBiGaB2O7", "space_group": "Cmm2", "property": "lattice thermal conductivity", "of": {"temperature_K": 600}, "method": {"name": "the phonons' Boltzmann equation with three-phonon, four-phonon and isotope scattering, and wave-like tunnelling between branches, on forces from r²SCAN", "program": "The DFT code, phono3py 4.13 and FourPhonon 1.3, with our own scripts for the force constants", "known_error": "In our test of r²SCAN near 300 K on 7 crystals with such strongly damped phonons, it was typically a factor of 1.4 from the measured value, and mostly too low."}, "notes": ["The crystal is taken as perfectly ordered, and any mixing of its elements on one kind of site, as in a solid solution, would usually lower the conductivity, and greatly if their masses differ widely.", "The conductivity is a mean over directions, for the perfect lattice as it is at 0 K, whether or not that survives to this temperature.", "The force constants were fitted to the forces in 70 randomly displaced supercells, with Born charges found by perturbation theory with r²SCAN.", "The strongest bonds set the cubic forces' share, which says little of a loosely held atom.", "The carriers' medians are weighted by the heat that each mode carries, and that of the free path needn't be the product of the other two. These medians follow whichever modes still carry the heat, so more scattering can raise them.", "Branches are counted from the lowest at each wavevector.", "The phonons' mesh has 162 wavevectors, and a listed mode's share of the heat is that of all its equivalent wavevectors together. The modes nearest Γ also stand for the longer waves that the mesh misses, so their shares, and those of the lowest frequencies, depend on the mesh. The four-phonon rates are sampled at random, so the lifetime and share of a mode that is scattered mostly that way can be far off.", "Tunnelling between branches is in the conductivity, and is left out of the shares of the heat and of the medians.", "Wavevectors q are in the reciprocal axes of the conventional cell.", "The vibrations are calculated without spin–orbit coupling, which can shift them with such heavy atoms.", "The remaining notes are on the crystal's structure and ground state.", "With spin–orbit coupling a gap in r²SCAN is usually too narrow, so it needn't be nearer the real one than the gap without."], "caution": "Some of these results are doubtful; see the notes after them.", "structure": {"cell": {"a": 10.483, "b": 10.482, "c": 4.794}, "sites": [["Ca", "4e", 0, 0.1622, 0], ["Bi", "4d", 0.3326, 0, 0.0084], ["Ga", "4c", 0.25, 0.25, 0.5054], ["B", "4d", 0.1311, 0, 0.4488], ["B", "4e", 0, 0.3646, 0.5611], ["O", "2a", 0, 0, 0.3476], ["O", "2b", 0, 0.5, 0.6568], ["O", "4d", 0.1448, 0, 0.7445], ["O", "4e", 0, 0.3501, 0.2695], ["O", "8f", 0.1146, 0.3068, 0.7131], ["O", "8f", 0.1923, 0.1141, 0.2986]], "relaxed_in": "r²SCAN", "starting_structure": "a calculated one from the Materials Project"}, "values": {"conductivity_W_per_m_K": 1.5, "conductivity_by_axis_W_per_m_K": {"a": 1.4, "b": 1.5, "c": 1.5}, "isotopically_pure_conductivity_W_per_m_K": 1.5, "conductivity_in_100_nm_grains_W_per_m_K": 1.4, "frequency_below_which_heat_is_carried_in_100_nm_grains_cm-1": {"50%": 69, "90%": 435}, "percent_of_heat_by_the_lowest_three_branches_in_100_nm_grains": 48, "lattice_thermal_diffusivity_mm2_per_s": 0.44, "isochoric_heat_capacity_MJ_per_m3_K": 3.31, "heat_carriers": {"median_free_path_nm": 7.9, "median_speed_km_per_s": 2.7, "median_lifetime_ps": 2.1, "percent_of_heat_capacity_that_carries_half_the_heat": 0.33}, "frequency_below_which_heat_is_carried_cm-1": {"50%": 66, "90%": 412}, "percent_of_heat_by_frequency_cm-1": {"0 to 100": 70, "100 to 200": 9, "200 to 300": 7, "300 to 400": 4, "400 to 500": 2, "500 to 600": 1, "600 to 700": 1, "700 to 800": 1, "800 to 900": 2, "over 900": 4}, "percent_of_heat_by_branch": {"1": 9, "2": 30, "3": 14, "4": 3, "5": 14, "6": 1, "7 to 72": 29}, "modes_that_carry_the_most_heat": [{"branch": 3, "at": "q = (0, 0, 1/9)", "equivalent_wavevectors": 2, "frequency_cm-1": 49, "speed_km_per_s": 6.0, "lifetime_ps": 7.7, "percent_of_heat": 10.1}, {"branch": 2, "at": "q = (0, 1/3, 1/9)", "equivalent_wavevectors": 4, "frequency_cm-1": 46, "speed_km_per_s": 3.0, "lifetime_ps": 9.6, "percent_of_heat": 7.8}, {"branch": 5, "at": "q = (0, 1/3, 0)", "equivalent_wavevectors": 2, "frequency_cm-1": 66, "speed_km_per_s": 4.8, "lifetime_ps": 4.0, "percent_of_heat": 5.3}, {"branch": 2, "at": "q = (0, 1/3, 0)", "equivalent_wavevectors": 2, "frequency_cm-1": 36, "speed_km_per_s": 3.2, "lifetime_ps": 7.4, "percent_of_heat": 4.4}, {"branch": 2, "at": "q = (1/3, 0, 1/9)", "equivalent_wavevectors": 4, "frequency_cm-1": 45, "speed_km_per_s": 2.7, "lifetime_ps": 6.4, "percent_of_heat": 4.3}, {"branch": 5, "at": "q = (1/3, 0, 0)", "equivalent_wavevectors": 2, "frequency_cm-1": 71, "speed_km_per_s": 5.2, "lifetime_ps": 2.0, "percent_of_heat": 3.3}, {"branch": 2, "at": "q = (0, 0, 1/9)", "equivalent_wavevectors": 2, "frequency_cm-1": 27, "speed_km_per_s": 3.4, "lifetime_ps": 7.3, "percent_of_heat": 3.0}, {"branch": 5, "at": "q = (0, 1/3, 1/9)", "equivalent_wavevectors": 4, "frequency_cm-1": 76, "speed_km_per_s": 3.8, "lifetime_ps": 2.1, "percent_of_heat": 2.8}], "heat_capacity_weighted_anharmonic_linewidth_percent_of_frequency": 6.9, "cubic_forces_at_classical_thermal_displacements_percent_of_harmonic": 18, "four_phonon_percent_of_heat_carrying_phonons_scattering": 22, "tunnelling_percent_of_conductivity": 52}, "ground_state": {"method": "r²SCAN", "program": "dft", "energy_above_hull_meV_per_atom": 2, "magnetic_order": "none"}, "notes_on_the_results": {"notes": ["The conductivity would be 17% higher without four-phonon scattering, and unchanged in the relaxation-time approximation.", "Our own correction for the longest sound waves, which phono3py's mesh samples poorly, gives 9% of the conductivity.", "The grains' walls are taken to scatter every phonon. The conductivity in grains includes 0.76 W/(m K) of tunnelling, which was calculated again with the walls' scattering added to the modes' widths.", "Tunnelling isn't calculated again for the mean values without four-phonon scattering and with one isotope of each element, but is held at 0.76 W/(m K).", "By the fitted force constants, the lowest optical mode at Γ is 52 cm⁻¹, moving the atoms mostly along c, with 85% of its kinetic energy on Bi and 12% on O; and the lowest mode of the waves that double the cell, at q = (0, 0, 1/2), is 30 cm⁻¹, with 83% of its kinetic energy on Bi and 12% on O. Under 40 cm⁻¹ the fit can be off by tens of cm⁻¹, and can hide a weak instability. A mode can be low because its atoms are heavy, so these shares needn't show which atom is held most loosely.", "At 600 K its phonons are strongly damped. Heat then also shifts their frequencies, which is left out, and can change the value by a third or more.", "A separate calculation of its harmonic spectrum, by frozen waves, found no imaginary mode at its own wavevectors.", "The remaining notes are on the crystal's structure and ground state.", "Without spin–orbit coupling, a wide gap in r²SCAN of an oxide of Bi is typically within about 10% of the measured edge of absorption."]}, "run_times": {"this_property": ["Drawing of randomly displaced supercells: 3 s on 4 vCPUs (AMD EPYC).", "r²SCAN single point, 72 runs: from 8 s (96 atoms, 4 k-points) to 29 s (120 atoms, 2×2×2 k-mesh) on 16 vCPUs (AMD EPYC), summing to 18 min.", "r²SCAN single point, 2 runs (72 atoms, 4 k-points): 19 s each on 4 vCPUs (AMD EPYC).", "r²SCAN DFPT permittivity and Born charges with their ground state (24 atoms, 45 k-points, further k-points of its own for the field's response): 19 s on 16 vCPUs (AMD EPYC).", "phono3py and FourPhonon, phonon Boltzmann transport with three-phonon scattering and randomly sampled four-phonon processes, after a fit of force constants to given forces (24 atoms, 162 three-phonon q-points): 8.3 min on 16 vCPUs (Intel Xeon).", "Together these used 7.2 vCPU-hours."]}}